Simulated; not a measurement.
{"formula": "Sr3In2Sn3", "space_group": "Cmcm", "property": "optical response and colour of a metal", "method": {"name": "r²SCAN", "program": "dft", "known_error": "In our tests on 21 metals, its reflectance near 633 nm missed the measured one by 4 percentage points in the median, but by 19 to 28 in copper, TiN and AuAl₂, and in an earlier test by 38 in VN."}, "notes": ["The spectrum is that of independent particles, without local fields or spin–orbit coupling. The free electrons' damping isn't calculated, but taken as 0.1 eV. The transitions between bands are smeared by 0.1 eV, and their lifetimes, which would smooth peaks and dips, are left out.", "A reflectance is a flat surface's at normal incidence, and the colour is that of its mirror reflection in daylight. They and ε are means over polarisations. The film is free-standing and has that mean ε, and the sunlight is AM1.5G. The sphere is far smaller than the wavelength, and a value for a range is a mean over photon energy.", "The lowest plasmon is taken as the first energy at which ε₁ rises through zero with an ε₂ under 2, or under 5 if that zero is sharp. The strongest peak of energy loss can lie far higher. Over 8 eV ε₁ often grazes zero, so the plasmon can be many eV wide, and another zero could have counted. Its energy hasn't been tested against measurement."], "values": {"unscreened_plasma_energy_of_free_electrons_eV": 1.91, "least_unscreened_plasma_energy_over_polarisations_eV": 1.76, "polarisation_of_plasmon_and_onset": "along c", "lowest_plasmon_eV": 11.51, "interband_onset_eV": null, "reflectance_percent": {"450 nm": 59, "550 nm": 56, "633 nm": 53, "650 nm": 52}, "permittivity_at_633_nm": {"ε1": 9.9, "ε2": 25}, "interband_ε2": {"0.5 eV": 43, "0.75 eV": 31, "1 eV": 24, "1.25 eV": 18, "1.5 eV": 17, "2 eV": 25, "3 eV": 14, "5 eV": 4.6}, "colour_CIELAB": {"L*": 79, "a*": -1, "b*": -2, "C*": 3}, "sunlight_absorbed_by_an_opaque_piece_percent": 47, "daylight_through_a_10_nm_film_percent": 18, "width_of_hyperbolic_range_eV": 0.0, "absorption_of_a_small_sphere_in_water_um2_per_um3": {"400 to 700 nm": 13, "700 to 1350 nm": 5.0}, "mean_interband_ε2_from_800_to_2500_nm": 26}, "structure": {"cell": {"a": 4.883, "b": 12.62, "c": 16.504}, "sites": [["Sr", "4c", 0, 0.1621, 0.25], ["Sr", "8f", 0, 0.4343, 0.1104], ["In", "8f", 0, 0.2599, 0.5985], ["Sn", "4c", 0, 0.8727, 0.25], ["Sn", "8f", 0, 0.1213, 0.0487]], "relaxed_in": "r²SCAN", "starting_structure": "a calculated one from the Alexandria database"}, "ground_state": {"method": "r²SCAN", "program": "dft", "energy_above_hull_meV_per_atom": 56, "magnetic_order": "none"}, "notes_on_the_results": {"notes": ["The free electrons' plasma energy is 1.91 eV (1.9 along a, 1.8 along b and 2.0 along c). The plasmon is given for light polarised along c, where the crystal conducts best. That polarisation's ε₁ first rises through zero at 0.28 eV, but with an ε₂ of 53 that is too damped to count as a plasmon. The lowest zero that is sharp, or has little loss, is the plasmon at 11.51 eV.", "Up to 8 eV, the mean ε₂ of the transitions between bands has a local peak of 26 at 2.1 eV. For light polarised along c, the ε₂ of the transitions between bands is already over 1 at 0.3 eV, the lowest energy that is looked at, so no onset is given. A clear window, in which it stays under 1 just above the plasmon, is looked for only where the plasmon lies under 5 eV.", "At 633 nm, depending on the polarisation, it reflects 48% along a, 55% along b and 56% along c, a contrast of 8 points.", "The absorption of a small sphere of it in water has no strong, clear peak between 0.5 and 5 eV, but rises to 117 μm² per μm³ by 5 eV. The sphere's plasmon needs ε₁ near −3.5 and a small ε₂.", "From 2.07 eV to 2.65 eV, ε₁ is negative for one polarisation and positive for another. But to count as hyperbolic it has to be larger in size than ε₂ in both, and no such range is 0.05 eV wide. Within that stretch it comes nearest at 2.32 eV, where ε is 5.3 + 24i along a, 0.24 + 29i along b and −3.5 + 19i along c."]}, "run_times": {"this_property": ["r²SCAN single point with independent-particle optics (16 atoms, 180 k-points, 265 bands, k·p interpolation between the k-points): 71 s on 16 vCPUs (AMD EPYC)."]}}